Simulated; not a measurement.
{"formula": "Mn3OF5", "space_group": "P1", "property": "altermagnetism and spin splitting", "method": {"name": "r²SCAN+U (U = 1.7 eV on Mn)", "program": "dft", "known_error": "Its classing of a given order agreed with a second analysis for all 137 antiferromagnets in our tests, so it is as sure as the calculated order and structure."}, "notes": ["The remaining notes are on the crystal's structure and ground state.", "In our tests on five chlorides and bromides, the gap in r²SCAN with a U was up to 1.5 eV too narrow. We have tested no fluoride, whose gap may be several eV too narrow.", "r²SCAN+U can choose the wrong magnetic order, or give one to a crystal that really has none."], "caution": "The crystal's structure or ground state is in some doubt; see the notes after the results.", "structure": {"cell": {"a": 5.748, "b": 5.791, "c": 7.436, "alpha": 73.98, "beta": 74.02, "gamma": 72.06}, "sites": [["Mn", "1a", 0, 0, 0], ["Mn", "1a", 0.0036, 0.9844, 0.4759], ["Mn", "1a", 0.2966, 0.3056, 0.1489], ["Mn", "1a", 0.3237, 0.311, 0.6683], ["Mn", "1a", 0.6621, 0.6473, 0.8211], ["Mn", "1a", 0.6811, 0.6012, 0.3115], ["O", "1a", 0.22, 0.2327, 0.953], ["O", "1a", 0.975, 0.2965, 0.3162], ["F", "1a", 0.0357, 0.6481, 0.6393], ["F", "1a", 0.0806, 0.0896, 0.6806], ["F", "1a", 0.3006, 0.6809, 0.9925], ["F", "1a", 0.3724, 0.9094, 0.3236], ["F", "1a", 0.4079, 0.3904, 0.3519], ["F", "1a", 0.5809, 0.5278, 0.6117], ["F", "1a", 0.6341, 0.008, 0.6438], ["F", "1a", 0.6572, 0.282, 0.0066], ["F", "1a", 0.7813, 0.7455, 0.021], ["F", "1a", 0.8992, 0.8517, 0.3]], "relaxed_in": "r²SCAN+U (U = 1.7 eV on Mn)", "starting_structure": "a calculated one from the Materials Project"}, "values": {"is_altermagnet": false, "largest_spin_moment_within_a_sphere_μB": 4.21}, "ground_state": {"method": "r²SCAN+U", "program": "dft", "energy_above_hull_meV_per_atom": 36, "magnetic_order": "antiferromagnetic"}, "notes_on_the_results": {"notes": ["In the calculated order, spins are parallel out to 3.06 Å, and opposed in all of the Mn1–Mn4 pairs at 3.14 Å and in all of the Mn4–Mn6 pairs at 3.28 Å. An element's sites are numbered as they come in the structure. The real crystal's pattern can be another.", "It isn't an altermagnet, since a translation takes one spin's atoms to the other's, which makes the two spins' bands the same at every k-point. None of the orders that were searched is one.", "The remaining notes are on the crystal's structure and ground state.", "Another structure of this formula, one from the Materials Project in space group C2/m, lies 15 meV per atom below the crystal."]}}